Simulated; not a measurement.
{"formula": "BiB3O6", "space_group": "Pca2_1", "property": "point defect", "of": {"defect": "Bi vacancy"}, "method": {"name": "r²SCAN supercell at one k-point, searched from several starting structures in PBEsol, corrected for its size, and set against HSE06's band edges", "program": "VASP 6.6.1, with our DFT code for the band edges and the permittivity, and pydefect 0.10.1 for the correction", "known_error": "This sort of defect wasn't checked systematically, but donors' levels deeper than 0.1 eV were 0.4 eV from measured ones on average, and anion vacancies' 0.6 eV, and localised holes were up to 0.8 eV too deep; formation energies were 0.5 eV off for Schottky and Frenkel pairs, nearly all in halides, and a like calculation of neutral oxygen vacancies was 0.8 eV off."}, "notes": ["Charges from +3 to −3 were calculated, in a supercell of 160 atoms whose images lie 8.9 Å apart. There, at one mean-value k-point, away from Γ, VASP relaxed 59 defect structures with PBEsol, and then, with r²SCAN, the best at each charge that the defect held. A relaxation stops, often at its first step in the second functional, once it is predicted to gain under 4 meV more in the first or 8 meV in the second, and that gain is counted. One that runs out of steps may have up to 50 meV left. The size correction (after Kumagai and Oba) uses a static permittivity of 16 to 27 by axis.", "At a charge of −1 or above, the vacancy's holes can bond the anions around it in many ways. So further starting structures brought those anions together, or moved one towards the empty site. The most promising new structures, if any, were also relaxed in r²SCAN, and count where it finds them clearly lower. A still lower one isn't ruled out.", "The remaining notes are on the crystal's structure and ground state.", "With spin–orbit coupling a gap in r²SCAN is usually too narrow, so it needn't be nearer the real one than the gap without."], "caution": "Some of these results are doubtful; see the notes after them.", "structure": {"cell": {"a": 18.464, "b": 4.461, "c": 4.288}, "sites": [["Bi", "4a", 0.1622, 0.1548, 0], ["B", "4a", 0.0016, 0.8245, 0.0808], ["B", "4a", 0.0723, 0.6717, 0.5529], ["B", "4a", 0.2128, 0.634, 0.5298], ["O", "4a", 0.0181, 0.8722, 0.7263], ["O", "4a", 0.0602, 0.3617, 0.628], ["O", "4a", 0.0679, 0.7365, 0.2231], ["O", "4a", 0.1458, 0.7572, 0.6621], ["O", "4a", 0.2116, 0.3093, 0.5374], ["O", "4a", 0.2244, 0.7466, 0.2114]], "relaxed_in": "r²SCAN", "starting_structure": "a calculated one from the Materials Project"}, "values": {"host_band_gap_eV": 5.37, "stable_charges": [2, 1, -2, -3], "further_charges_may_be_stable": true, "transition_levels": [{"charges": "+2/+1", "above_valence_band_eV": 0.63, "below_conduction_band_eV": 4.75}, {"charges": "+1/-2", "above_valence_band_eV": null, "below_conduction_band_eV": null}, {"charges": "-2/-3", "above_valence_band_eV": 2.04, "below_conduction_band_eV": 3.34, "kind": "hole localised at the defect"}], "formation_energy_with_fermi_level_at_valence_band_top_eV": {"+3": 3.24, "+2": 3.12, "+1": 3.75, "0": 5.29, "-1": 6.34, "-2": 7.53, "-3": 9.57}, "formation_energy_with_fermi_level_in_mid_gap_eV": 1.51, "growth_for_these_energies": {"favours_the_defect": "most", "chemical_potentials_from_elements_at_0_K_eV": {"Bi": -2.34}, "in_equilibrium_with": ["O₂ gas at 1000 K and 1 bar", "solid B₂O₃ from the Materials Project"]}, "opposite_growth": {"chemical_potentials_from_elements_at_0_K_eV": {"Bi": 0.0}, "in_equilibrium_with": ["elemental Bi"], "adds_to_formation_energy_eV": 2.34}, "unpaired_electrons": {"+2": 1, "+1": 2, "-2": 1, "-3": 0}, "capture_of_a_carrier": {"charge_before": -2, "captures": "electron", "zero_phonon_line_eV": 3.34, "relaxation_energy_eV": 1.5, "mean_phonon_energy_meV": 78, "huang_rhys_factor": 19.1, "classical_barrier_to_nonradiative_capture_eV": 0.56, "emission_peak_if_radiative_eV": 1.84, "emission_width_at_300_K_eV": 0.85}}, "ground_state": {"method": "r²SCAN", "program": "our DFT code", "energy_above_hull_meV_per_atom": 0, "magnetic_order": "none"}, "notes_on_the_results": {"notes": ["Aligned by the mean electrostatic potential, HSE06's valence-band top lies 0.68 eV below r²SCAN's, and its conduction-band bottom 0.25 eV above r²SCAN's, whose gap is 4.45 eV with the supercell's settings. These values leave out spin–orbit coupling, which narrows the ground state's gap by 1.05 eV. Unless it is said below, a deep level stays put while those edges move, so its depth changes by that edge's shift.", "The level (+1/−2) isn't settled, since if the localised hole comes out too deep, it comes out too near the valence band. The crossing (+1/−3) doesn't depend on that, and lies 1.45 eV above the valence-band top. At the level (−2/−3) the hole is localised on a pair of O that were 2.52 Å apart. Its energy is taken from the orbital that it empties, in the distorted cell with that orbital filled, since r²SCAN would spread it out, and moves with the valence-band top from r²SCAN to HSE06.", "At a charge of −3, its 7 nearest O (at first 2.29 to 2.73 Å away) move about 0.05 Å outwards. At a charge of +1, with two unpaired electrons and 93% of the atoms' spin on two O, one O atom nearby moves 1.0 Å towards the site, and then has 1 O at 1.23 Å, while one other O atom moves 1.0 Å towards the site. At a charge of +2, with one unpaired electron and 79% of the atoms' spin on two O, one O atom nearby moves 2.1 Å, into the empty site, and then has 1 O at 1.19 Å, while one other O atom moves 1.7 Å towards the site. At a charge of −2 the defect has the localised hole. It is shared by two O, which close from 2.52 to 2.21 Å and hold 60% and 26% of its orbital.", "At a charge of −1 it or the atoms near it can rearrange, but the best such structure that was found misses being stable by 0.07 eV where it comes nearest: its 7 nearest O (at first 2.29 to 2.73 Å away) move by up to 0.1 Å outwards and 0.2 Å inwards, and two O have formed a bond of 1.50 Å.", "At a charge of −2 the defect can capture an electron from the conduction-band bottom, which frees 3.34 eV. The atoms then move, by 4.3 amu^½ Å in mass-weighted distance, and give 1.50 eV to phonons, so the emission peaks at 1.84 eV. Of that relaxation, 0.24 eV is the correction for the cell's size, mostly for the ions' polarisation beyond it. The motion and its forces are only those within the cell. By the forces that set off that motion, the phonons' mean energy is 78 meV, and so the Huang–Rhys factor is 19. That makes the band 0.81 eV wide at half its height in the cold, and 0.85 eV at 300 K. The two states' parabolas cross 0.56 eV up, which is the classical barrier to capture without light. Any error in HSE06's gap passes into these energies. Stiff modes rule the phonons' mean energy, so the Huang–Rhys factor is a lower bound. The electron is taken from its band's edge, though by this method it first traps itself in this crystal, by 0.61 eV, which would lower the zero-phonon line by as much. In our tests in GaN, this method's emission peaks were 0.15 to 0.9 eV too low.", "By this method a hole also traps itself in the perfect crystal, by 0.62 eV, so no more than the rest of its depth binds it to the defect.", "These numbers aren't settled, and are only for information. Counted from the valence-band top, the runs put the level (+1/−2) at 1.26 eV.", "O₂ is taken as no richer than at 1000 K and 1 bar, and all else is at 0 K. With the Fermi level less than 2.18 eV below the conduction-band bottom its energy is below zero, so it would form until it had pushed the Fermi level back.", "At a charge of +3, where it isn't stable, the last carriers may be the band's own, which only so small a cell holds near the defect. The level (+2/+1) lies inside r²SCAN's own valence band, and would leave the gap if it moved with that edge to HSE06's. By this method, the last hole at a charge of +2 is bound hardly more deeply, if at all, than one that traps itself in the perfect crystal, which gains 0.62 eV with its self-interaction avoided. So it may belong or pass to the host, and that charge may not be stable. Each charge's spin was chosen at a k-point that splits degenerate levels, and in PBEsol unless another came close there, so a higher one may be the true one. Only the nearest neighbours are listed, so longer bonds may be left out. In such a compound of Bi, HSE06's gap may be too wide as well as too narrow, and the levels' depths err with it. The edges' error also passes into the formation energies of charged states, and of those with a shallow or localised carrier.", "The remaining notes are on the crystal's structure and ground state.", "Without spin–orbit coupling, a wide gap in r²SCAN of an oxide of Bi is typically within about 10% of the measured edge of absorption."]}, "run_times": {"this_property": ["Our DFT code, r²SCAN single point (40 atoms, 30 k-points): 19 s on 4 vCPUs (AMD EPYC).", "Our DFT code, HSE06 single point with band energies (40 atoms, 18 k-points, bands at 5 k-points): 3.0 min on 16 vCPUs (AMD EPYC).", "Our DFT code, r²SCAN single point with band energies (40 atoms, 50 k-points, bands at 4 k-points): 15 s on 16 vCPUs (AMD EPYC).", "Our DFT code, r²SCAN DFPT Γ-point phonons, permittivity and Born charges with their ground state (40 atoms, 30 k-points, further k-points of its own for the field's response): 2.3 min on 16 vCPUs (AMD EPYC).", "pydefect, finite-size charge corrections, 72 runs: 2 to 27 s each on 4 vCPUs (AMD EPYC), summing to 4.6 min.", "Its runs, timed or not, include those on the perfect crystal, and any on an element, but not those behind its hull of competing phases."]}}